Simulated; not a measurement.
{"series": "A free film of monoclinic (P2₁/c) HfO2 with (-111) faces, 6 layers of cations thick, at its crystal's own lattice, with both faces ended alike, doped with 1 × (2 Gd for Hf and 1 O vacancy) in the cell", "what_changes": "the ending", "about": "These values are gathered from the members' own records, and the series may have further members that aren't given here. A pair of members is compared in the methods that have both. The methods disagree on it if two put it in opposite orders, each by more than any stated margin, and it's otherwise too close to tell if one is within that margin. Signs are counted likewise. A percentage is null where the mean size is within the margin. Agreement between methods doesn't show that they're right.", "quantities": [{"quantity": "the segregation energy from the middle to the top layer, in eV for each atom of the first-named dopant", "methods_and_checks": ["Single points, in VASP unless another code is named, on r²SCAN+rVV10 structures that the learned potential PET-MAD searched, at 0 K with static nuclei. One-shot HSE06 is HSE06's energy and levels on r²SCAN+rVV10's orbitals, without self-consistency. Each member is in the lowest form that was found to keep its phase and its dopants' depth, and their sites in those needn't be alike. r²SCAN+rVV10's segregation energies, against 4 estimated from annealed surfaces (Y in ZrO2 and Al2O3, Ca in MgO and Mg in Al2O3): 143% off on average (our mark is 50%), and 3 are too large in size; 4 of 4 have the right sign. This missed our marks. Their trends across dopants, and the solution energies, are unchecked. A search with twice the effort, from another seed, found a lower form, by over 0.05 eV a cell, in 3 of 35 of the dopants' depths that keep their phase. The largest gain was 1.05 eV a cell, or 70% of their mean solution energy."], "members": [{"member": "bare", "note": "Its record lists doubts. With the dopants in the second layer, the O vacancy has ended at or partly at the top face, so the values there include its own segregation.", "r²SCAN+rVV10": -1.284, "r²SCAN": -1.256, "PBEsol": -1.181, "LDA": -1.215, "one-shot HSE06": -1.22}, {"member": "2 × (H2O taken up) on each face", "r²SCAN+rVV10": -1.027, "r²SCAN": -1.008, "PBEsol": -0.931, "LDA": -0.946, "one-shot HSE06": -0.986}], "agreement": {"margin": 0.03, "all methods": {"on_each_member's_sign": {"agree": 2, "disagree": 0}, "on_each_pair's_order": {"agree": 1, "disagree": 0}}, "r²SCAN against r²SCAN+rVV10": {"on_each_member's_sign": {"agree": 2, "disagree": 0}, "on_each_pair's_order": {"agree": 1, "disagree": 0}, "mean_difference": 0.0235, "mean_absolute_difference_as_percent_of_the_mean_size": 2.0, "mean_absolute_difference_in_changes_between_members_as_percent_of_their_mean_size": 3.5}, "PBEsol against r²SCAN+rVV10": {"on_each_member's_sign": {"agree": 2, "disagree": 0}, "on_each_pair's_order": {"agree": 1, "disagree": 0}, "mean_difference": 0.0995, "mean_absolute_difference_as_percent_of_the_mean_size": 8.6, "mean_absolute_difference_in_changes_between_members_as_percent_of_their_mean_size": 2.7}, "LDA against r²SCAN+rVV10": {"on_each_member's_sign": {"agree": 2, "disagree": 0}, "on_each_pair's_order": {"agree": 1, "disagree": 0}, "mean_difference": 0.075, "mean_absolute_difference_as_percent_of_the_mean_size": 6.5, "mean_absolute_difference_in_changes_between_members_as_percent_of_their_mean_size": 4.7}, "one-shot HSE06 against r²SCAN+rVV10": {"on_each_member's_sign": {"agree": 2, "disagree": 0}, "on_each_pair's_order": {"agree": 1, "disagree": 0}, "mean_difference": 0.0525, "mean_absolute_difference_as_percent_of_the_mean_size": 4.5, "mean_absolute_difference_in_changes_between_members_as_percent_of_their_mean_size": 8.9}}}, {"quantity": "the segregation energy from the middle to the second layer, in eV for each atom of the first-named dopant", "methods_and_checks": ["Single points, in VASP unless another code is named, on r²SCAN+rVV10 structures that the learned potential PET-MAD searched, at 0 K with static nuclei. One-shot HSE06 is HSE06's energy and levels on r²SCAN+rVV10's orbitals, without self-consistency. Each member is in the lowest form that was found to keep its phase and its dopants' depth, and their sites in those needn't be alike. r²SCAN+rVV10's segregation energies, against 4 estimated from annealed surfaces (Y in ZrO2 and Al2O3, Ca in MgO and Mg in Al2O3): 143% off on average (our mark is 50%), and 3 are too large in size; 4 of 4 have the right sign. This missed our marks. Their trends across dopants, and the solution energies, are unchecked. A search with twice the effort, from another seed, found a lower form, by over 0.05 eV a cell, in 3 of 35 of the dopants' depths that keep their phase. The largest gain was 1.05 eV a cell, or 70% of their mean solution energy."], "members": [{"member": "bare", "note": "Its record lists doubts. With the dopants in the second layer, the O vacancy has ended at or partly at the top face, so the values there include its own segregation.", "r²SCAN+rVV10": -0.534, "r²SCAN": -0.485, "PBEsol": -0.49, "LDA": -0.59, "one-shot HSE06": -0.479}, {"member": "2 × (H2O taken up) on each face", "r²SCAN+rVV10": -0.273, "r²SCAN": -0.275, "PBEsol": -0.28, "LDA": -0.301, "one-shot HSE06": -0.27}], "agreement": {"margin": 0.03, "all methods": {"on_each_member's_sign": {"agree": 2, "disagree": 0}, "on_each_pair's_order": {"agree": 1, "disagree": 0}}, "r²SCAN against r²SCAN+rVV10": {"on_each_member's_sign": {"agree": 2, "disagree": 0}, "on_each_pair's_order": {"agree": 1, "disagree": 0}, "mean_difference": 0.0235, "mean_absolute_difference_as_percent_of_the_mean_size": 6.3, "mean_absolute_difference_in_changes_between_members_as_percent_of_their_mean_size": 19.5}, "PBEsol against r²SCAN+rVV10": {"on_each_member's_sign": {"agree": 2, "disagree": 0}, "on_each_pair's_order": {"agree": 1, "disagree": 0}, "mean_difference": 0.0185, "mean_absolute_difference_as_percent_of_the_mean_size": 6.3, "mean_absolute_difference_in_changes_between_members_as_percent_of_their_mean_size": 19.5}, "LDA against r²SCAN+rVV10": {"on_each_member's_sign": {"agree": 2, "disagree": 0}, "on_each_pair's_order": {"agree": 1, "disagree": 0}, "mean_difference": -0.042, "mean_absolute_difference_as_percent_of_the_mean_size": 10.4, "mean_absolute_difference_in_changes_between_members_as_percent_of_their_mean_size": 10.7}, "one-shot HSE06 against r²SCAN+rVV10": {"on_each_member's_sign": {"agree": 2, "disagree": 0}, "on_each_pair's_order": {"agree": 1, "disagree": 0}, "mean_difference": 0.029, "mean_absolute_difference_as_percent_of_the_mean_size": 7.2, "mean_absolute_difference_in_changes_between_members_as_percent_of_their_mean_size": 19.9}}}, {"quantity": "the segregation energy from the second to the top layer, in eV for each atom of the first-named dopant", "methods_and_checks": ["Single points, in VASP unless another code is named, on r²SCAN+rVV10 structures that the learned potential PET-MAD searched, at 0 K with static nuclei. One-shot HSE06 is HSE06's energy and levels on r²SCAN+rVV10's orbitals, without self-consistency. Each member is in the lowest form that was found to keep its phase and its dopants' depth, and their sites in those needn't be alike. r²SCAN+rVV10's segregation energies, against 4 estimated from annealed surfaces (Y in ZrO2 and Al2O3, Ca in MgO and Mg in Al2O3): 143% off on average (our mark is 50%), and 3 are too large in size; 4 of 4 have the right sign. This missed our marks. Their trends across dopants, and the solution energies, are unchecked. A search with twice the effort, from another seed, found a lower form, by over 0.05 eV a cell, in 3 of 35 of the dopants' depths that keep their phase. The largest gain was 1.05 eV a cell, or 70% of their mean solution energy."], "members": [{"member": "bare", "note": "Its record lists doubts. With the dopants in the second layer, the O vacancy has ended at or partly at the top face, so the values there include its own segregation.", "r²SCAN+rVV10": -0.75, "r²SCAN": -0.771, "PBEsol": -0.691, "LDA": -0.625, "one-shot HSE06": -0.742}, {"member": "2 × (H2O taken up) on each face", "r²SCAN+rVV10": -0.754, "r²SCAN": -0.733, "PBEsol": -0.651, "LDA": -0.645, "one-shot HSE06": -0.717}], "agreement": {"margin": 0.03, "all methods": {"on_each_member's_sign": {"agree": 2, "disagree": 0}, "on_each_pair's_order": {"agree": 0, "disagree": 0, "too_close_to_tell": 1}}, "r²SCAN against r²SCAN+rVV10": {"on_each_member's_sign": {"agree": 2, "disagree": 0}, "on_each_pair's_order": {"agree": 0, "disagree": 0, "too_close_to_tell": 1}, "mean_difference": 0.0, "mean_absolute_difference_as_percent_of_the_mean_size": 2.8, "mean_absolute_difference_in_changes_between_members_as_percent_of_their_mean_size": null}, "PBEsol against r²SCAN+rVV10": {"on_each_member's_sign": {"agree": 2, "disagree": 0}, "on_each_pair's_order": {"agree": 0, "disagree": 0, "too_close_to_tell": 1}, "mean_difference": 0.081, "mean_absolute_difference_as_percent_of_the_mean_size": 10.8, "mean_absolute_difference_in_changes_between_members_as_percent_of_their_mean_size": null}, "LDA against r²SCAN+rVV10": {"on_each_member's_sign": {"agree": 2, "disagree": 0}, "on_each_pair's_order": {"agree": 0, "disagree": 0, "too_close_to_tell": 1}, "mean_difference": 0.117, "mean_absolute_difference_as_percent_of_the_mean_size": 15.6, "mean_absolute_difference_in_changes_between_members_as_percent_of_their_mean_size": null}, "one-shot HSE06 against r²SCAN+rVV10": {"on_each_member's_sign": {"agree": 2, "disagree": 0}, "on_each_pair's_order": {"agree": 0, "disagree": 0, "too_close_to_tell": 1}, "mean_difference": 0.0225, "mean_absolute_difference_as_percent_of_the_mean_size": 3.0, "mean_absolute_difference_in_changes_between_members_as_percent_of_their_mean_size": null}}}, {"quantity": "the solution energy in the middle, against the dopants' and the host's own compounds, in eV for each atom of the first-named dopant", "methods_and_checks": ["Single points, in VASP unless another code is named, on r²SCAN+rVV10 structures that the learned potential PET-MAD searched, at 0 K with static nuclei. One-shot HSE06 is HSE06's energy and levels on r²SCAN+rVV10's orbitals, without self-consistency. Each member is in the lowest form that was found to keep its phase and its dopants' depth, and their sites in those needn't be alike. r²SCAN+rVV10's segregation energies, against 4 estimated from annealed surfaces (Y in ZrO2 and Al2O3, Ca in MgO and Mg in Al2O3): 143% off on average (our mark is 50%), and 3 are too large in size; 4 of 4 have the right sign. This missed our marks. Their trends across dopants, and the solution energies, are unchecked. A search with twice the effort, from another seed, found a lower form, by over 0.05 eV a cell, in 3 of 35 of the dopants' depths that keep their phase. The largest gain was 1.05 eV a cell, or 70% of their mean solution energy."], "members": [{"member": "bare", "note": "Its record lists doubts. With the dopants in the second layer, the O vacancy has ended at or partly at the top face, so the values there include its own segregation.", "r²SCAN+rVV10": 0.816, "r²SCAN": 0.832, "PBEsol": 0.77, "LDA": 0.714, "one-shot HSE06": 0.796}, {"member": "2 × (H2O taken up) on each face", "r²SCAN+rVV10": 0.811, "r²SCAN": 0.83, "PBEsol": 0.752, "LDA": 0.691, "one-shot HSE06": 0.798}], "agreement": {"margin": 0.03, "all methods": {"on_each_member's_sign": {"agree": 2, "disagree": 0}, "on_each_pair's_order": {"agree": 0, "disagree": 0, "too_close_to_tell": 1}}, "r²SCAN against r²SCAN+rVV10": {"on_each_member's_sign": {"agree": 2, "disagree": 0}, "on_each_pair's_order": {"agree": 0, "disagree": 0, "too_close_to_tell": 1}, "mean_difference": 0.0175, "mean_absolute_difference_as_percent_of_the_mean_size": 2.2, "mean_absolute_difference_in_changes_between_members_as_percent_of_their_mean_size": null}, "PBEsol against r²SCAN+rVV10": {"on_each_member's_sign": {"agree": 2, "disagree": 0}, "on_each_pair's_order": {"agree": 0, "disagree": 0, "too_close_to_tell": 1}, "mean_difference": -0.0525, "mean_absolute_difference_as_percent_of_the_mean_size": 6.5, "mean_absolute_difference_in_changes_between_members_as_percent_of_their_mean_size": null}, "LDA against r²SCAN+rVV10": {"on_each_member's_sign": {"agree": 2, "disagree": 0}, "on_each_pair's_order": {"agree": 0, "disagree": 0, "too_close_to_tell": 1}, "mean_difference": -0.111, "mean_absolute_difference_as_percent_of_the_mean_size": 13.6, "mean_absolute_difference_in_changes_between_members_as_percent_of_their_mean_size": null}, "one-shot HSE06 against r²SCAN+rVV10": {"on_each_member's_sign": {"agree": 2, "disagree": 0}, "on_each_pair's_order": {"agree": 0, "disagree": 0, "too_close_to_tell": 1}, "mean_difference": -0.0165, "mean_absolute_difference_as_percent_of_the_mean_size": 2.0, "mean_absolute_difference_in_changes_between_members_as_percent_of_their_mean_size": null}}}, {"quantity": "the solution energy in the top layer, against the dopants' and the host's own compounds, in eV for each atom of the first-named dopant", "methods_and_checks": ["Single points, in VASP unless another code is named, on r²SCAN+rVV10 structures that the learned potential PET-MAD searched, at 0 K with static nuclei. One-shot HSE06 is HSE06's energy and levels on r²SCAN+rVV10's orbitals, without self-consistency. Each member is in the lowest form that was found to keep its phase and its dopants' depth, and their sites in those needn't be alike. r²SCAN+rVV10's segregation energies, against 4 estimated from annealed surfaces (Y in ZrO2 and Al2O3, Ca in MgO and Mg in Al2O3): 143% off on average (our mark is 50%), and 3 are too large in size; 4 of 4 have the right sign. This missed our marks. Their trends across dopants, and the solution energies, are unchecked. A search with twice the effort, from another seed, found a lower form, by over 0.05 eV a cell, in 3 of 35 of the dopants' depths that keep their phase. The largest gain was 1.05 eV a cell, or 70% of their mean solution energy."], "members": [{"member": "bare", "note": "Its record lists doubts. With the dopants in the second layer, the O vacancy has ended at or partly at the top face, so the values there include its own segregation.", "r²SCAN+rVV10": -0.468, "r²SCAN": -0.424, "PBEsol": -0.411, "LDA": -0.5, "one-shot HSE06": -0.424}, {"member": "2 × (H2O taken up) on each face", "r²SCAN+rVV10": -0.215, "r²SCAN": -0.179, "PBEsol": -0.179, "LDA": -0.255, "one-shot HSE06": -0.188}], "agreement": {"margin": 0.03, "all methods": {"on_each_member's_sign": {"agree": 2, "disagree": 0}, "on_each_pair's_order": {"agree": 1, "disagree": 0}}, "r²SCAN against r²SCAN+rVV10": {"on_each_member's_sign": {"agree": 2, "disagree": 0}, "on_each_pair's_order": {"agree": 1, "disagree": 0}, "mean_difference": 0.04, "mean_absolute_difference_as_percent_of_the_mean_size": 11.7, "mean_absolute_difference_in_changes_between_members_as_percent_of_their_mean_size": 3.2}, "PBEsol against r²SCAN+rVV10": {"on_each_member's_sign": {"agree": 2, "disagree": 0}, "on_each_pair's_order": {"agree": 1, "disagree": 0}, "mean_difference": 0.0465, "mean_absolute_difference_as_percent_of_the_mean_size": 13.6, "mean_absolute_difference_in_changes_between_members_as_percent_of_their_mean_size": 8.3}, "LDA against r²SCAN+rVV10": {"on_each_member's_sign": {"agree": 2, "disagree": 0}, "on_each_pair's_order": {"agree": 1, "disagree": 0}, "mean_difference": -0.036, "mean_absolute_difference_as_percent_of_the_mean_size": 10.5, "mean_absolute_difference_in_changes_between_members_as_percent_of_their_mean_size": 3.2}, "one-shot HSE06 against r²SCAN+rVV10": {"on_each_member's_sign": {"agree": 2, "disagree": 0}, "on_each_pair's_order": {"agree": 1, "disagree": 0}, "mean_difference": 0.0355, "mean_absolute_difference_as_percent_of_the_mean_size": 10.4, "mean_absolute_difference_in_changes_between_members_as_percent_of_their_mean_size": 6.7}}}, {"quantity": "the change in the top's vacuum level over the bottom's, with the dopants in the top layer, in eV", "methods_and_checks": [{"for": ["bare"], "about": "Single points, in VASP unless another code is named, on r²SCAN+rVV10 structures that the learned potential PET-MAD searched, at 0 K with static nuclei. One-shot HSE06 is HSE06's energy and levels on r²SCAN+rVV10's orbitals, without self-consistency. Each member is in the lowest form that was found to keep its phase and its dopants' depth, and their sites in those needn't be alike. It hasn't been checked against measurements. A search with twice the effort, from another seed, found a lower form, by over 0.05 eV a cell, in 3 of 35 of the dopants' depths that keep their phase. The largest gain was 1.05 eV a cell, or 70% of their mean solution energy. A doped film often has several nearly tied forms, and which is lowest can change the vacuum's step by 1 eV, or as much as its whole size."}, {"for": ["2 × (H2O taken up) on each face"], "about": "Single points, in VASP unless another code is named, on r²SCAN+rVV10 structures that the learned potential PET-MAD searched, at 0 K with static nuclei. One-shot HSE06 is HSE06's energy and levels on r²SCAN+rVV10's orbitals, without self-consistency. Each member is in the lowest form that was found to keep its phase and its dopants' depth, and their sites in those needn't be alike. It hasn't been checked against measurements. A search with twice the effort, from another seed, found a lower form, by over 0.05 eV a cell, in 3 of 35 of the dopants' depths that keep their phase. The largest gain was 1.05 eV a cell, or 70% of their mean solution energy. With hydrogen on the faces, the levels depend on which of several nearly tied arrangements is lowest. In 33 of our first 94 watered films with several forms, those within 0.1 eV of each other differed by over 0.5 eV in the vacuum's step, and by up to 1.9 eV, or 30% of an ionisation energy. A doped film often has several nearly tied forms, and which is lowest can change the vacuum's step by 1 eV, or as much as its whole size."}], "members": [{"member": "bare", "note": "Its record lists doubts. With the dopants in the second layer, the O vacancy has ended at or partly at the top face, so the values there include its own segregation.", "r²SCAN+rVV10": -1.18, "r²SCAN": -1.18, "PBEsol": -1.14, "LDA": -1.14}, {"member": "2 × (H2O taken up) on each face", "r²SCAN+rVV10": -1.48, "r²SCAN": -1.49, "PBEsol": -1.43, "LDA": -1.44}], "agreement": {"margin": 0.05, "all methods": {"on_each_member's_sign": {"agree": 2, "disagree": 0}, "on_each_pair's_order": {"agree": 1, "disagree": 0}}, "r²SCAN against r²SCAN+rVV10": {"on_each_member's_sign": {"agree": 2, "disagree": 0}, "on_each_pair's_order": {"agree": 1, "disagree": 0}, "mean_difference": -0.005, "mean_absolute_difference_as_percent_of_the_mean_size": 0.4, "mean_absolute_difference_in_changes_between_members_as_percent_of_their_mean_size": 3.3}, "PBEsol against r²SCAN+rVV10": {"on_each_member's_sign": {"agree": 2, "disagree": 0}, "on_each_pair's_order": {"agree": 1, "disagree": 0}, "mean_difference": 0.045, "mean_absolute_difference_as_percent_of_the_mean_size": 3.4, "mean_absolute_difference_in_changes_between_members_as_percent_of_their_mean_size": 3.3}, "LDA against r²SCAN+rVV10": {"on_each_member's_sign": {"agree": 2, "disagree": 0}, "on_each_pair's_order": {"agree": 1, "disagree": 0}, "mean_difference": 0.04, "mean_absolute_difference_as_percent_of_the_mean_size": 3.0, "mean_absolute_difference_in_changes_between_members_as_percent_of_their_mean_size": 0.0}}}]}